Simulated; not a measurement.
{"formula": "LaS", "space_group": "Fm-3m", "property": "relaxed structure and ground state", "method": {"name": "PBE", "program": "dft", "in_general": "The crystal is relaxed with density functional theory in a plane-wave PAW code, using PBE, a GGA functional, with spin. DFT starts from a learned potential's guess (PET-MAD or PET-OMat) where that lies near the starting structure, and from the starting structure too where the guess goes far. A few collinear magnetic orders are tried wherever a moment survives, and the relaxation keeps the starting symmetry unless such an order lowers it. All this is at 0 K, for perfectly ordered crystals, without zero-point energy, spin–orbit coupling, a Hubbard U or long-range dispersion forces."}, "values": {"volume_Å3_per_atom": 25.44, "density_g_per_cm3": 5.58, "formation_energy_eV_per_atom": -2.173, "band_gap_eV": 0.0, "magnetic_order": "none"}, "structure": {"cell": {"a": 5.882}, "sites": [["La", "4a", 0, 0, 0], ["S", "4b", 0.5, 0.5, 0.5]], "relaxed_in": "PBE", "starting_structure": "a measured one from the Crystallography Open Database", "before_relaxation": {"space_group": "Fm-3m", "cell": {"a": 5.854}, "sites": [["La", "4a", 0, 0, 0], ["S", "4b", 0.5, 0.5, 0.5]]}}, "measured": ["Measured at an unlisted temperature: a = 5.854 Å (High Temperature Science 2, 398, 1970; COD 1539531). The relaxed volume is 1.4% larger."], "notes_on_the_results": {"notes": ["Relaxed LaS: space group Fm-3m, 2 atoms in the primitive cell, 25.44 Å³ per atom, 5.58 g/cm³", "Neighbours: La has 6 S at 2.94 Å [LaS₆ octahedron]. S has 6 La at 2.94 Å.", "Formation energy: −2.173 eV per atom, from double hcp La (space group P6_3/mmc) and orthorhombic S₈ (space group Fddd).", "Magnetism: no moments. No lower state came from starting with parallel spins.", "Band gap (PBE): none, so it is a metal. The density of states at the Fermi level, averaged over about 0.1 eV, is 0.63 per eV per atom."]}, "run_times": {"this_calculation": ["PBE single point, 4 runs (2 atoms): from 1 s (10×10×10 k-mesh, light settings) to 5 s (6×6×6 k-mesh, spin-polarised) on 4 vCPUs (Intel Xeon), summing to 11 s.", "PBE relaxation, 2 runs (2 atoms): 3 s (12×12×12 k-mesh, 4 steps) and 4 s (16×16×16 k-mesh, 2 steps) on 4 vCPUs (Intel Xeon).", "PBE single point with band energies (2 atoms, 1,024 k-points, bands at 145 k-points): 4 s on 4 vCPUs (Intel Xeon).", "Together these used 88 vCPU-seconds."]}}